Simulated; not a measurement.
{"formula": "Ba3Pd4Ag2", "space_group": "C2/m", "property": "Bader charges", "method": {"name": "r²SCAN, with Bader's analysis of the density", "program": "our DFT code", "known_error": "In our tests on over 100 crystals, our DFT code's and VASP's mean charges of an element differed by 0.01 e in the median, and by about 0.3 e at most, in perchlorates, where our DFT code's match a calculation with all the electrons."}, "notes": ["Sites are numbered by element in the order of the structure's list, and are given only where an element's atoms differ by 0.05 e or more.", "A Bader charge is not an oxidation state: in a salt it's usually smaller, and in an alloy it also counts how the atoms share the space.", "Our own script averages the atoms' charges, and gives any maximum of the density on a bond between two like atoms of a non-metal or metalloid to those atoms.", "Electrons between the atoms, as in an electride, count as an atom's unless the density has a maximum there."], "structure": {"cell": {"a": 11.068, "b": 4.727, "c": 9.028, "beta": 99.43}, "sites": [["Ba", "2a", 0, 0, 0], ["Ba", "4i", 0.3764, 0, 0.6215], ["Pd", "4i", 0.0848, 0, 0.6345], ["Pd", "4i", 0.251, 0, 0.9137], ["Ag", "4i", 0.3214, 0, 0.2225]], "relaxed_in": "r²SCAN", "starting_structure": "a calculated one from the Alexandria database"}, "values": {"mean_charges_e": {"Ba": 1.22, "Pd": -0.72, "Ag": -0.38}, "charges_of_unlike_sites_e": {"Ba1": 1.26, "Ba2": 1.19, "Pd1": -0.86, "Pd2": -0.59}, "mean_basin_volumes_Å3": {"Ba": 28.0, "Pd": 24.8, "Ag": 25.0}}, "ground_state": {"method": "r²SCAN", "program": "our DFT code", "energy_above_hull_meV_per_atom": 52, "magnetic_order": "none"}, "run_times": {"this_property": ["Our DFT code, r²SCAN single point with Bader charges (9 atoms, 432 k-points): 30 s on 16 vCPUs (Intel Xeon)."]}}